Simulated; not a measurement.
{"formula": "Sr2Cu4Sn3Ge", "space_group": "P-4m2", "property": "plasma frequency and Fermi velocity", "method": {"name": "r²SCAN", "program": "The DFT code and BoltzTraP2 26.3.1", "known_error": "In our tests on 28 metals, its plasma frequencies missed the measured ones by 13% in the median and were mostly too high, most of all in the magnets Fe and FeSn, at 1.7 and 2.6 times the measured."}, "notes": ["BoltzTraP2 interpolated the bands from 654 irreducible k-points. The sums over the Fermi surface are at 300 K, without spin–orbit coupling. The plasma frequency is Drude's, unscreened. All electrons are taken to have one mean free path λ, which isn't calculated. Correlations that make electrons heavier are left out."], "values": {"plasma_frequency_eV": 5.38, "rms_fermi_velocity_1e5_m_per_s": 7.89, "resistivity_times_mean_free_path_1e-16_ohm_m2": 13.8, "lowest_plasma_frequency_eV": 4.24, "highest_plasma_frequency_eV": 5.87, "resistivity_times_mean_free_path_along_best_axis_1e-16_ohm_m2": 11.5, "resistivity_times_mean_free_path_along_worst_axis_1e-16_ohm_m2": 22.5}, "structure": {"cell": {"a": 4.468, "c": 10.643}, "sites": [["Sr", "2g", 0, 0.5, 0.2488], ["Cu", "1a", 0, 0, 0], ["Cu", "1b", 0.5, 0.5, 0], ["Cu", "2g", 0, 0.5, 0.6258], ["Sn", "1c", 0.5, 0.5, 0.5], ["Sn", "2g", 0, 0.5, 0.8723], ["Ge", "1d", 0, 0, 0.5]], "relaxed_in": "r²SCAN", "starting_structure": "a calculated one from the Alexandria database"}, "ground_state": {"method": "r²SCAN", "program": "dft", "energy_above_hull_meV_per_atom": 51, "magnetic_order": "none"}, "notes_on_the_results": {"notes": ["The plasma frequency is 5.87 eV in the ab plane and 4.24 along c, with a root mean square of 5.38. On their own k-mesh, these sums have 0.38 states per eV and atom at the Fermi level.", "The resistivity times λ is 11.5 × 10⁻¹⁶ Ω m² in the ab plane and 22.5 along c, with a harmonic mean of 13.8."]}, "run_times": {"this_property": ["r²SCAN single point with band energies (10 atoms, 200 k-points, bands at 50 k-points): 31 s on 4 vCPUs (AMD EPYC).", "r²SCAN single point with band energies, 6 runs (10 atoms, 200 k-points): from 17 s (bands at 105 k-points) to 38 s (bands at 320 k-points) on 16 vCPUs (AMD EPYC), summing to 3.0 min.", "BoltzTraP2, band interpolation and Boltzmann transport, 4 runs (10 atoms, 5 bands): from 5 s (50 irreducible k-points) to 10 s (654 irreducible k-points) on 4 vCPUs (AMD EPYC), summing to 28 s.", "Together these used 52 vCPU-minutes."]}}